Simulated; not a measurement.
{"formula": "LaRu2", "space_group": "Fd-3m", "property": "relaxed structure and formation energy", "method": {"name": "r²SCAN", "program": "dft", "known_error": "On alloys and other crystals with few anions or none in our tests, it missed measured formation enthalpies by 0.05 eV per atom and volumes by 1.5% on average. Its competing phases and elements may have used one too. Put on one zero, their energies agreed within 0.13 meV per atom in nine of ten, but about one magnetic run in fifty ended in another state."}, "notes": ["A learned potential took the relaxation's first steps, and DFT finished it. No distortion of lower symmetry was looked for, except any that an order of spins or orbitals brings, so the crystal may be unstable against one.", "The hull is built from a list of measured and predicted phases of these elements, in the same method. Most of those were relaxed by a learned potential and then loosely by DFT, which in a few left the potential's cell as it was.", "In our tests the cohesive energies of 22 transition metals missed by 0.4 eV per atom on average, and a compound carries its elements' errors in proportion.", "The states at the Fermi level are averaged over about 0.1 eV.", "The formation energy is relative to double hcp La and hcp Ru.", "A real form can lie above another if it is made at high pressure or temperature. DFT can also misrank two forms, as r²SCAN puts rutile above anatase, and hcp Co above bcc.", "The calculation leaves out spin–orbit coupling, which is strong on Ru, and can change or remove the moments, and with them the order and any gap."], "caution": "Some of these results are doubtful; see the notes after them.", "values": {"formation_energy_eV_per_atom": -0.1, "energy_above_hull_meV_per_atom": 62, "cohesive_energy_eV_per_atom": 5.61, "band_gap_eV": 0.0, "states_at_fermi_level_per_eV_per_atom": 1.08, "unenhanced_sommerfeld_coefficient_mJ_per_K2_per_mol_of_atoms": 2.55, "density_g_per_cm3": 9.96, "volume_Å3_per_atom": 18.94, "magnetic_order": "antiferromagnetic", "kind_of_order_is_decided_in_this_method": false, "net_moment_μB_per_formula_unit": 0.0, "dimensions_of_bonding": 3, "is_polar": false, "nearest_neighbours_Å": {"Ru–Ru": 2.72, "La–Ru": 3.19}, "neighbours": {"La": "12 Ru at 3.19 Å and 4 La at 3.33 Å", "Ru": "6 Ru at 2.72 Å and 6 La at 3.19 Å [icosahedron]"}, "lowest_mixture_of_other_formulas": [{"formula": "LaRu", "space_group": "P6_3/mmc", "share_of_atoms": 0.667, "formation_energy_eV_per_atom": -0.244, "structure_is_from": "OQMD"}, {"formula": "Ru", "share_of_atoms": 0.333}], "energy_above_that_mixture_meV_per_atom": 62}, "measured": ["Measured at an unlisted temperature: a = 7.710 Å (Dewees et al., Journal of the Less-Common Metals 86, L9, 1982; COD 1523459). The relaxed volume is 0.8% smaller.", "The measured Debye temperature is about 158 K (quoted by Coffey et al., arXiv:0910.2669, 2009).", "The measured Sommerfeld coefficient is about 41.6 mJ/K² per mole of formula units (quoted by Coffey et al., arXiv:0910.2669, 2009).", "Measured: Sommerfeld coefficient 13.9 mJ/(K²·mol of atoms).", "Measured: Sommerfeld coefficient 13.9 mJ/(K² mol of atoms) (roughly).", "Measured: volume 19.49 Å³/atom (diffraction).", "Measured: volume 19.10 Å³/atom (diffraction).", "Measured: volume 19.05 Å³/atom (diffraction)."], "structure": {"origin_choice": 2, "cell": {"a": 7.69}, "sites": [["La", "8a", 0.125, 0.125, 0.125], ["Ru", "16d", 0.5, 0.5, 0.5]], "relaxed_in": "r²SCAN", "before_relaxation": {"source": "a measured one from the Crystallography Open Database", "space_group": "Fd-3m", "origin_choice": 2, "cell": {"a": 7.71}, "sites": [["La", "8a", 0.125, 0.125, 0.125], ["Ru", "16d", 0.5, 0.5, 0.5]]}}, "notes_on_the_results": {"notes": ["In a separate calculation of its elastic constants at 0 K, a strain lowered the structure's energy, so it came out mechanically unstable. These values are for it undistorted.", "Another structure of this formula, one built by analogy with a form of LaOs₂, in space group P6_3/mmc, lies 25 meV per atom below the crystal. That structure has a formation energy of −0.125 eV per atom and 18.8 Å³ per atom, and is listed with 12 atoms in its primitive cell. On its own mesh of k-points, that structure's gap is zero in r²SCAN.", "The relaxed crystal is itself among the listed phases, one from the Materials Project, and the Materials Project or the COD lists a sample in its space group.", "The magnetic order is undecided, since the lowest states are too close to rank with confidence. DFT often gives a metal weak moments that the real one lacks, so this one's may not be real.", "In its magnetic order, a distortion strains the crystal by up to 2.2%, which is averaged out in the structure that is given."]}, "run_times": {"relaxation_and_ground_state": ["r²SCAN single point, 12 runs: from 5 s (6 atoms, 7×7×7 k-mesh, light settings) to 53 s (12 atoms, 216 k-points, spin-polarised, light settings) on 4 vCPUs, summing to 3.2 min.", "r²SCAN single point, 3 runs (12 atoms, spin-polarised): from 8 s (256 k-points, light settings) to 23 s (512 k-points) on 16 vCPUs (AMD EPYC), summing to 44 s.", "r²SCAN relaxation, 2 runs (6 atoms, 7×7×7 k-mesh, spin-polarised): 11 s (4 steps) and 13 s (5 steps) on 4 vCPUs (AMD EPYC).", "r²SCAN relaxation (12 atoms, 512 k-points, spin-polarised, 9 steps): 58 s on 16 vCPUs (AMD EPYC).", "r²SCAN single point with band energies (12 atoms, 512 k-points, bands at 98 k-points, spin-polarised): 36 s on 16 vCPUs (AMD EPYC).", "Together these used 51 vCPU-minutes."]}}